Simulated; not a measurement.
{"property": "how strain changes a hop's barrier", "host": "α-quartz", "formula": "SiO2", "defect": "an interstitial P", "symbol": "P_i", "method": "Plane-wave PAW DFT, in a supercell of 144 sites with one k-point away from Γ, Gaussian smearing of 0.01 eV and no symmetry, at 0 K and without vibrations, dispersion or spin–orbit coupling. The starts are the lowest form and the highest saddle of the lowest path for long-range travel that a search with elastic bands had found in r²SCAN, without strain and with an older build. r²SCAN relaxed the atoms to 0.005 eV/Å without strain, and to 0.01 at each strain of the series. The saddle, to twice those forces, came from a minimum-mode search that tested its curvature and order once but not its ends, and was mostly followed by relaxations across that mode and our own Newton steps along it. HSE06 and PBEsol each moved the atoms again, without strain. Each method has its own lattice and elastic constants, and its cutoff's middle is 570 eV in r²SCAN, 510 eV in HSE06 and 510 eV in PBEsol. Each relaxed cell was searched for lower electronic states. A strained one starts from the unstrained structure and magnetic order, so another form may come lower under strain. Dipoles come from the stress less the perfect supercell's, averaged over the defect's own symmetry. Charged formation energies have Kumagai and Oba's correction, with r²SCAN's static permittivity and its slope in the strain. Their dipoles take the band edge's own slope, in place of the program's estimated offset. A barrier is a plain difference of energies.", "known_error": "This kind missed its check against measurements. The main methods missed five measured migration volumes, all small, by 93% of their mean size on average. Only one was in a host with a gap, germanium, where r²SCAN has the right sign but over twice the size. No saddle's anisotropy was checked. A migration volume can depend on the supercell's size, mostly in oxides and Ge. In r²SCAN a larger supercell changed 13 of 77 migration volumes by over 10% and 0.5 Å³, with a median of 19% among those. Ten of them were among the 32 in oxides, and two among the five in Ge.", "definitions": "Strain and stress are positive in tension. The conventional cell's a lies along x and its b in the plane of x and y, and tensors are listed as xx, yy, zz, yz, xz and xy. The elastic dipole is minus the formation energy's slope in the strain, with the atoms' chemical potentials fixed. The relaxation volume is that energy's slope in the pressure, where 1 Å³ is 6.24 meV/GPa. It's the crystal's change of volume at a fixed number of sites. An atom's listed neighbours are only its nearest, and may leave out bonds that are over about a tenth longer. A charged defect's values depend on where its electrons go, and have the Fermi level tied to the valence band's top unless they name the conduction band. Where a strain splits either edge, dipoles and slopes take its mean. The barrier is the saddle's energy over the lowest form's, which needn't lie beside it, and leaves out the defect's formation. The migration dipole is the saddle's less the mean over the lowest form's orientations, and a positive migration volume means that pressure raises the barrier. Under biaxial strain the crystal is a film on the named plane with a free face, and under uniaxial stress a bar along the named direction with free sides, both by linear elasticity. Slopes are for the printed orientation under each equivalent plane or direction. The series takes at each sign the one that lowers the energy most, as if the defect could turn, and does so for the form and the saddle separately, so it gives the easiest copy of this hop, which needn't be enough for long-range travel. The barrier's slopes hold only while a strain splits the lowest form's orientations by less than kT.", "notes": ["In this host relaxation volumes, and the slopes that follow from them, can depend on the supercell's size. In r²SCAN a larger supercell changed 5 of 14 tested states' relaxation volumes in this host by 12 to 26%.", "Another saddle on the path lay within 0.15 eV of this one, and could become the highest under strain.", "This charge needn't be the stable one at a given Fermi level.", "The series changes the barrier by more than the margin at which the search met another form. No such rival was strained, so at the larger strains this needn't be the barrier to travel.", "Without strain, one such path runs only along one line, or any equivalent one, and the search found none as low that spreads further."], "host_crystal": {"space_group": "P3_221", "a_b_c_Å": {"r²SCAN": [4.919, 4.919, 5.416], "HSE06": [4.982, 4.982, 5.467], "PBEsol": [4.949, 4.949, 5.441]}, "volume_per_atom_Å3": {"r²SCAN": 12.61, "HSE06": 13.06, "PBEsol": 12.82}, "bulk_modulus_GPa": {"r²SCAN": 38, "HSE06": 32, "PBEsol": 31}, "elastic_constants_in_r²SCAN_GPa": {"C11": 86, "C12": 9, "C13": 12, "C14": 18, "C24": -18, "C33": 106, "C44": 59, "C56": 18, "C66": 39}, "band_gap_eV": {"r²SCAN": 6.61, "HSE06": 7.7, "PBEsol": 5.73}, "gap_under_pressure_meV_per_GPa": {"r²SCAN": 93.1, "HSE06": 105.0, "PBEsol": 78.1}}, "lowest_form": {"charge": -1, "net_spin_μB": 0, "structure_in_r²SCAN": {"point_group_within_0.1_Å": "1", "in_words": "One P lies between the sites, with 1 O at 1.62 Å and 2 Si at 2.17 to 2.19 Å. One O lies between the sites, with 2 Si at 1.58 to 1.66 Å. One O lies between the sites, with 1 P at 1.62 Å and 1 Si at 1.79 Å. A site of O, which in the perfect crystal has 2 neighbours at a mean 1.61 Å, is empty, with 2 Si at 1.79 to 1.89 Å from its middle. A site of O, which in the perfect crystal has 2 neighbours at a mean 1.61 Å, is empty, with 1 Si at 1.52 Å and 1 Si at 1.77 Å from its middle. The host's other largest moves are O by 0.56 Å, O by 0.49 Å, O by 0.39 Å and O by 0.37 Å.", "nearest_atoms_Å": ["P -0.52 -0.22 -1.58", "O 0.70 -0.33 2.05", "O 0.19 0.12 -0.16", "Si 1.24 -1.07 0.66", "Si 0.38 1.04 2.75", "Si -2.38 0.76 -1.03", "Si 0.51 1.10 -3.01", "O 2.37 -1.94 1.60", "O 1.76 1.56 3.44", "O -3.25 -0.46 -0.42", "O 0.60 0.17 -4.36"]}, "Bader_charges_and_volumes_in_r²SCAN": "P -0.45 e and 23.3 Å³; O -1.67 e and 16.4 Å³; O -1.59 e and 13.9 Å³; the perfect host's O -1.68 e and 17.6 Å³; the perfect host's Si +3.37 e and 2.7 Å³", "elastic_dipole_eV": {"r²SCAN": [13.6, 5.5, 10.4, 4.3, -2.3, -0.1], "HSE06": [11.9, 3.8, 8.5, 5.2, -2.8, 1.4], "PBEsol": [11.4, 4.4, 8.7, 4.1, -2.1, 0.1]}, "relaxation_volume_Å3": {"r²SCAN": 41.1, "HSE06": 40.3, "PBEsol": 42.1}, "relaxation_volume_with_the_Fermi_level_at_the_conduction_band_Å3": {"r²SCAN": 26.2, "HSE06": 23.5, "PBEsol": 29.6}}, "saddle": {"charge": -1, "net_spin_μB": 0, "structure_in_r²SCAN": {"point_group_within_0.1_Å": "1", "in_words": "One P lies between the sites, with 1 O at 1.90 Å and 2 Si at 2.17 to 2.32 Å. One O has 1 Si at 1.63 Å, 1 P at 1.90 Å and 1 Si at 1.93 Å, and lies 0.46 Å from a site of O, which in the perfect crystal has 2 neighbours at a mean 1.61 Å. The host's other largest moves are O by 0.44 Å, O by 0.40 Å, O by 0.37 Å and O by 0.36 Å.", "nearest_atoms_Å": ["O 0.13 -0.28 -0.90", "P -0.13 0.28 0.90", "Si -0.99 0.39 -1.86", "Si 0.55 -1.70 0.33", "O 0.07 1.08 3.03", "Si 0.53 2.26 1.90", "O -0.15 0.98 -3.11", "O -0.45 -2.56 1.36", "O 2.16 -1.79 0.69"]}, "Bader_charges_and_volumes_in_r²SCAN": "P -0.70 e and 22.9 Å³; O -1.58 e and 14.9 Å³", "elastic_dipole_eV": {"r²SCAN": [3.5, 6.6, 7.1, -5.2, -0.2, 0.9], "HSE06": [2.8, 3.0, 5.6, -5.4, -0.1, 0.7], "PBEsol": [2.7, 4.2, 6.1, -5.2, 0.0, 0.9]}, "relaxation_volume_Å3": {"r²SCAN": 23.6, "HSE06": 18.4, "PBEsol": 21.5}, "relaxation_volume_with_the_Fermi_level_at_the_conduction_band_Å3": {"r²SCAN": 8.7, "HSE06": 1.6, "PBEsol": 9.0}}, "hop": {"largest_moves_between_its_ends": "P by (0.0, 0.2, 1.4) Å, O by (0.3, -0.9, 0.4) Å and O by (-0.3, -0.9, 0.4) Å", "barrier_eV": {"r²SCAN": 1.35, "HSE06": 1.49, "PBEsol": 1.16}, "migration_dipole_eV": {"r²SCAN": [-6.0, -2.9, -3.3, -5.2, -0.2, 0.9], "HSE06": [-5.0, -4.8, -3.0, -5.4, -0.1, 0.7], "PBEsol": [-5.2, -3.8, -2.6, -5.2, 0.0, 0.9]}, "migration_volume_Å3": {"r²SCAN": -17.4, "HSE06": -21.9, "PBEsol": -20.5}, "slopes_of_the_barrier": {"meV_per_%_of_biaxial_strain": {"(0 0 1)": {"r²SCAN": 81, "HSE06": 94, "PBEsol": 85}}, "meV_per_%_of_strain_under_uniaxial_stress": {"[1 0 0]": {"r²SCAN": 34, "HSE06": 26, "PBEsol": 26}, "[1 1 0]": {"r²SCAN": 25, "HSE06": 48, "PBEsol": 34}, "[0 1 0]": {"r²SCAN": 43, "HSE06": 62, "PBEsol": 51}}}, "classical_rates_with_an_assumed_prefactor_of_1e13_per_s": {"at_400_°C": {"log10_of_hops_per_s": {"r²SCAN": 2.9, "HSE06": 1.9, "PBEsol": 4.3}, "factor_at_1_GPa_of_pressure": {"r²SCAN": 6.5, "HSE06": 11.0, "PBEsol": 9.1}, "range_of_the_methods_in_decades": 2.5}}}, "agreement_of_the_methods": "Each of the defect's volumes and slopes has 3 methods. Of the 9 that aren't close to zero, they agree on every sign, and their range is a median 22% of the largest size.", "series_in_r²SCAN": {"hydrostatic_pressure": {"volume_change_%": [-1.5, 0.0, 1.5], "pressure_GPa": [0.59, 0.0, -0.55], "lowest_form": {"mean_distance_from_P_to_its_1_nearest_O_Å": [1.624, 1.624, 1.623]}, "saddle": {"mean_distance_from_P_to_its_1_nearest_O_Å": [1.897, 1.895, 1.891]}, "barrier_eV": [1.29, 1.352, 1.415]}, "biaxial_strain_on_(0 0 1)": {"strain_%": [-2.0, -1.0, 0.0, 1.0, 2.0], "stress_GPa": [-2.01, -0.96, 0.0, 0.89, 1.7], "volume_change_per_unit_strain": 1.77, "lowest_form": {"mean_distance_from_P_to_its_1_nearest_O_Å": [1.626, 1.624, 1.624, 1.623, 1.623]}, "saddle": {"mean_distance_from_P_to_its_1_nearest_O_Å": [1.894, 1.894, 1.895, 1.894, 1.885]}, "barrier_eV": [1.208, 1.274, 1.352, 1.438, 1.528]}, "uniaxial_stress_along_[1 0 0]_unless_another_is_named": {"strain_%": [-1.0, 0.0, 1.0], "stress_GPa": [-0.77, 0.0, 0.77], "volume_change_per_unit_strain": 0.74, "lowest_form": {"direction": ["[0 1 0]", null, "[1 0 0]"], "mean_distance_from_P_to_its_1_nearest_O_Å": [1.625, 1.624, 1.623]}, "saddle": {"direction": ["[0 1 0]", null, "[1 1 0]"], "mean_distance_from_P_to_its_1_nearest_O_Å": [1.894, 1.895, 1.895]}, "barrier_eV": [1.331, 1.352, 1.412]}}, "run_times": ["r²SCAN relaxation and search for lower states of the perfect supercell, in the DFT code (144 atoms): 97 s on 8 vCPUs (AMD EPYC).", "r²SCAN relaxation and search for lower states, in the DFT code (145 atoms): 99 s on 8 vCPUs (AMD EPYC).", "r²SCAN relaxations and searches for lower states under strain of the perfect supercell, in the DFT code, 5 runs (144 atoms): 147 to 279 s each on 8 vCPUs (AMD EPYC).", "r²SCAN relaxations and searches for lower states under strain, in the DFT code (145 atoms): 570 s on 8 vCPUs (AMD EPYC).", "r²SCAN saddle search and search for lower states, in the DFT code (145 atoms): 389 s on 8 vCPUs (AMD EPYC).", "r²SCAN saddle searches and searches for lower states under strain, in the DFT code (145 atoms): 762 s on 8 vCPUs (AMD EPYC).", "HSE06 relaxation and search for lower states of the perfect supercell, in the DFT code (144 atoms): 24 s on one H200.", "HSE06 relaxation and search for lower states, in the DFT code (145 atoms): 24 s on one H200.", "HSE06 saddle search and search for lower states, in the DFT code (145 atoms): 48 s on one H200.", "PBEsol relaxation and search for lower states of the perfect supercell, in the DFT code (144 atoms): 44 s on 8 vCPUs (AMD EPYC).", "PBEsol relaxation and search for lower states, in the DFT code (145 atoms): 62 s on 8 vCPUs (AMD EPYC).", "PBEsol saddle search and search for lower states, in the DFT code (145 atoms): 100 s on 8 vCPUs (AMD EPYC)."]}